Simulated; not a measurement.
{"formula": "CrFeNi", "space_group": "I4mm", "property": "orbital make-up of the electronic states", "method": {"name": "r²SCAN, with Löwdin's projections of the states", "program": "our DFT code", "known_error": "In our tests on 61 crystals, our DFT code and VASP agreed within 0.05 eV on a centre and 1 point on a share nine times in ten, but another choice of orbitals often changes a share by 10 to 60% of itself, and typically moves a centre by 0.1 eV, or by 0.3 for an early metal's d and 0.7 for a metal's p."}, "notes": ["Our DFT code projects the states on free atoms' orbitals, made orthogonal by Löwdin's method, and our own script averages over energy, so counts and shares are approximate.", "A shell's centre is the mean energy of the middle 80% of its filled states, over all its element's atoms, and its marks are the means around their 10% and 90% points. Its count includes its share of the bonds, so a formally empty shell has one too.", "Energies are from the Fermi level, and states are counted down to −12 eV, or −17 for Cr 3d. A shell may have gaps between its marks, so its centre is a mean and needn't be a level. Weight in a distant band can pull a mark far out, and the centre too.", "Densities of states are of both spins, and are converged to about 5%, except beside narrow peaks and in dips. Those at the Fermi level are averaged over about 0.1 eV, so beside a steep edge they take in its tail.", "The rest of the states lies in shells that aren't named, such as most elements' outer s, or in no orbital, as between the atoms. Most metals' empty p shells aren't projected on, so their neighbours' counts and shares take in part of that weight.", "The remaining notes are on the crystal's structure and ground state.", "r²SCAN puts the magnetic metals Cr, Fe and Co too low in energy beside many of their compounds, so one that has been made can seem unstable, most of all where that element is among its competing phases.", "r²SCAN can give a metal moments that are too large, or that the real one lacks, and can choose the wrong order."], "caution": "The crystal's structure or ground state is in some doubt; see the notes after the results.", "values": {"filled_shells": {"Cr 3d": {"electrons_per_atom": 5.2, "centre_eV": -2.29, "lower_mark_eV": -4.4, "upper_mark_eV": -0.5}, "Fe 3d": {"electrons_per_atom": 6.6, "centre_eV": -3.43, "lower_mark_eV": -4.9, "upper_mark_eV": -1.0}, "Ni 3d": {"electrons_per_atom": 8.8, "centre_eV": -2.11, "lower_mark_eV": -3.9, "upper_mark_eV": -0.8}}, "states_at_the_fermi_level_per_eV_per_atom": 0.39, "mean_states_per_eV_per_atom_in_ranges_from_the_fermi_level": {"−1.5 to 0 eV": 1.37, "−0.3 to 0 eV": 0.54, "0 to 0.3 eV": 0.39, "0 to 1.5 eV": 1.04}, "shares_at_the_fermi_level_percent": {"Ni 3d": 42, "Cr 3d": 31, "Fe 3d": 4, "the rest": 23}, "states_at_the_fermi_level_per_eV_per_atom_of_its_element": {"Cr 3d": 0.36, "Fe 3d": 0.045, "Ni 3d": 0.49}}, "structure": {"cell": {"a": 2.993, "c": 7.957}, "sites": [["Cr", "2a", 0, 0, 0], ["Fe", "2a", 0, 0, 0.3338], ["Ni", "2a", 0, 0, 0.6663]], "relaxed_in": "r²SCAN", "starting_structure": "a calculated one from the Alexandria database"}, "ground_state": {"method": "r²SCAN", "program": "our DFT code", "energy_above_hull_meV_per_atom": 214, "magnetic_order": "ferrimagnetic"}, "notes_on_the_results": {"notes": ["Within 1.5 eV of the Fermi level the density of states, per eV and atom and averaged over about 0.1 eV, is highest (1.78) at −1.35 eV. Within 1.5 eV of the Fermi level it is lowest (0.36) at −0.05 eV.", "The remaining notes are on the crystal's structure and ground state.", "The crystal's relaxation moved far from the starting structure."]}, "run_times": {"this_property": ["Our DFT code, r²SCAN single point with density of states (3 atoms, 13×13×13 k-mesh, 23×23×23 k-mesh for the density of states, spin-polarised): 20 s on 16 vCPUs (Intel Xeon)."]}}